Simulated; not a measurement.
{"material": "amorphous C₅₁H₄₉ at 1.513 g/cm³", "nominal_atomic_percent": {"C": 51.0, "H": 49.0}, "how_its_cells_were_made": "Learned potentials (NEPs) cooled 6 melts of about 151 atoms (starting temperature 3700 to 4000 K) at 8.1 to 35 K/ps, at the stated density. Of several coolings of each, the amorphous one of lowest energy was annealed by the learned potential PET-MAD. The amorphous ones were 6 from NEP89. VASP, in r²SCAN+rVV10 without spin, then relaxed each glass's atoms at 0 K. Springs hindered gas molecules from forming while it was hot. The density is an input. So fast a quench leaves far more dangling bonds than a real film has, and the composition may really crystallise or unmix.", "remarks": ["Some of these results are doubtful; see the notes after them."], "cell": "Number 5 of 6. One cell's values scatter about the glass's.", "atoms_in_the_cell": {"C": 77, "H": 74}, "structure": {"method": "A learned potential's quench, last relaxed in r²SCAN+rVV10 by our DFT code.", "cubic_cell_side_angstrom": 10.313, "positions_angstrom": {"C": [[1.02, 4.62, 7.75], [3.26, 2.4, 6.21], [3.12, 0.4, 4.75], [9.15, 2.16, 4.16], [3.62, 8.55, 5.69], [3.7, 0.74, 2.37], [4.71, 2.85, 1.69], [4.43, 7.18, 9.79], [6.09, 1.19, 5.68], [1.23, 5.11, 1.93], [0.95, 8.7, 9.76], [9.31, 1.6, 9.52], [4.35, 8.56, 9.95], [4.88, 6.04, 5.61], [4.5, 6.35, 0.57], [0.54, 1.61, 1.81], [0.34, 8.51, 6.93], [9.06, 0.71, 4.65], [4.58, 5.98, 3.07], [8.62, 2.07, 2.8], [9.91, 4.75, 7.58], [8.33, 3.19, 4.93], [5.2, 4.37, 8.2], [9.38, 1.83, 1.68], [3.93, 2.13, 2.63], [3.87, 3.65, 8.1], [5.71, 4.92, 2.92], [7.66, 4.41, 8.52], [9.58, 6.65, 5.91], [6.6, 8.67, 3.62], [1.02, 7.69, 4.67], [1.55, 4.33, 8.97], [2.37, 10.08, 7.14], [4.05, 8.22, 2.03], [3.08, 9.82, 5.85], [4.02, 8.05, 4.45], [1.13, 6.49, 2.47], [3.43, 10.18, 3.46], [1.12, 7.57, 1.67], [4.93, 6.86, 4.32], [8.7, 1.92, 0.47], [7.38, 8.99, 7.18], [0.94, 6.6, 3.87], [10.06, 0.44, 9.21], [8.32, 7.76, 1.24], [6.95, 3.59, 1.27], [2.86, 3.82, 9.22], [1.23, 7.47, 0.21], [7.55, 5.84, 8.94], [3.52, 2.64, 3.87], [7.27, 2.32, 0.51], [6.43, 3.77, 8.19], [4.43, 2.46, 0.28], [3.11, 3.13, 0.03], [0.4, 7.59, 5.95], [7.4, 6.66, 4.72], [4.41, 0.99, 0.05], [0.87, 9.9, 6.9], [7.42, 8.71, 0.49], [8.61, 7.17, 5.0], [4.09, 9.08, 0.92], [5.74, 3.82, 1.89], [4.72, 9.43, 8.91], [6.34, 7.46, 4.16], [1.94, 4.55, 6.53], [0.11, 9.71, 10.1], [3.06, 3.59, 6.81], [3.08, 1.83, 4.9], [10.26, 0.47, 7.72], [9.25, 5.56, 6.67], [4.81, 0.46, 9.14], [8.97, 3.87, 8.3], [9.44, 2.54, 8.46], [0.12, 1.96, 7.49], [4.03, 0.17, 1.1], [4.38, 6.86, 1.87], [3.75, 8.8, 3.32]], "H": [[9.97, 8.28, 7.74], [6.69, 1.49, 0.98], [1.02, 8.55, 2.11], [8.85, 8.15, 4.61], [7.74, 4.34, 1.32], [6.69, 9.18, 1.15], [5.85, 9.36, 3.29], [8.21, 5.28, 6.56], [8.43, 3.12, 6.01], [2.74, 9.38, 7.88], [5.15, 2.93, 9.94], [4.66, 5.29, 0.43], [2.36, 3.03, 0.8], [3.63, 5.48, 3.29], [5.45, 0.43, 6.13], [7.02, 6.46, 8.22], [8.1, 0.28, 4.39], [7.86, 8.22, 7.78], [7.07, 1.14, 6.13], [2.27, 5.57, 6.29], [6.46, 8.6, 6.75], [10.29, 2.28, 6.46], [7.27, 3.09, 4.69], [5.68, 2.18, 5.83], [8.9, 8.25, 2.02], [2.22, 7.08, 10.23], [6.87, 8.19, 10.02], [3.93, 1.75, 6.76], [1.03, 1.55, 0.85], [6.97, 5.9, 9.87], [5.18, 5.42, 8.44], [8.52, 6.29, 9.11], [0.76, 0.69, 2.35], [6.16, 0.99, 4.61], [0.72, 10.27, 5.88], [9.17, 0.64, 5.72], [10.2, 2.46, 4.17], [0.27, 4.76, 1.52], [6.92, 2.35, 9.8], [7.74, 6.97, 1.74], [7.15, 5.68, 5.07], [8.03, 9.27, 6.36], [8.65, 4.18, 4.6], [7.16, 9.85, 7.81], [0.86, 4.31, 9.81], [7.61, 8.98, 3.47], [4.17, 2.62, 8.22], [1.0, 2.41, 2.39], [1.42, 8.63, 4.32], [5.8, 4.42, 3.88], [1.43, 8.72, 8.8], [5.33, 5.06, 5.53], [1.98, 5.05, 1.14], [1.14, 2.21, 7.77], [6.65, 5.47, 2.79], [1.37, 4.2, 5.67], [4.51, 6.81, 8.78], [5.21, 1.1, 8.36], [5.0, 9.0, 7.96], [9.26, 0.21, 7.36], [9.84, 0.11, 4.17], [6.49, 2.72, 7.89], [7.54, 1.94, 2.76], [9.99, 9.73, 0.77], [7.98, 9.51, 10.31], [2.54, 0.76, 7.56], [1.52, 4.4, 2.71], [5.38, 6.55, 6.42], [3.7, 3.68, 4.1], [0.6, 5.69, 4.35], [3.67, 7.92, 6.57], [3.84, 5.89, 5.89], [9.03, 7.27, 0.58], [0.56, 6.69, 10.15]]}}, "density": {"method": "It's an input.", "g_per_cm3": 1.51}, "pressure": {"method": "The static pressure at that density, in r²SCAN+rVV10 by our DFT code.", "known_error": "It was within 1.5 GPa of VASP's in 19 films. It depends on the quench, and isn't a prediction of a deposited film's stress.", "gpa": 4.6}, "thermal_conductivity": {"method": "Calculated by the harmonic theory of Allen and Feldman, in r²SCAN+rVV10 without spin, by our plane-wave PAW DFT code. That relaxed the cell's atoms again at its volume, to 0.003 eV/Å, and found its force constants by perturbation theory, at 500 eV and the k-point (¼, ¼, ¼). They were interpolated to 4×4×4 wavevectors. The long-ranged forces of the Born charges are left out in this cell, where the filled and empty levels at that k-point, which may be a defect's, lie within 0.5 eV, and the levels there are smeared by 0.05 eV. A mode's diffusivity sums its couplings to the others by the heat flux, and we gave that sum's delta function a Gaussian's standard deviation of 2.4 meV, which is four spacings of the lower half of the modes. The modes have Bose–Einstein statistics, and the structure is frozen at every temperature. Anharmonicity, the long free paths of sound waves, any electrons' heat and a film's interfaces are left out.", "known_error": "It failed its check, and can read far too low. For 17 films of silicon nitride, silicon and carbon at room temperature, it gave a median 0.7 of the measured value, and 0.4 to 1.0 for eight in ten. It told them apart no better than one constant does. Hydrogenated silicon came out at a third of the measured value, and a bulk diamond-like carbon at under a tenth. Three carbon films read 0.8 to 1.5 at room temperature, and 0.4 to 0.9 at 100 K.", "at_300_k_w_per_m_k": 0.798, "along_x_y_and_z_at_300_k_w_per_m_k": [0.761, 0.789, 0.844], "by_temperature_w_per_m_k": {"100 K": 0.35, "150 K": 0.503, "200 K": 0.624, "250 K": 0.72, "300 K": 0.798, "400 K": 0.913, "500 K": 0.991, "600 K": 1.05}}, "notes_on_the_results": {"remarks": ["The cells together hold free molecules, which a real film might lose: 2 C2H6, 5 CH4."]}, "run_times": ["r²SCAN+rVV10 relaxation, perturbation theory and Allen–Feldman sums in our DFT code (151 atoms): 752 s on 16 vCPUs (AMD EPYC)."]}